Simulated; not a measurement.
{"formula": "ZrZn2Ga", "space_group": "P4/mmm", "property": "electric field gradients and quadrupole couplings", "method": {"name": "r²SCAN", "program": "dft", "known_error": "In our tests on 74 crystals, 83 quadrupole couplings of various elements lay typically 10% from the measured ones, and within 25% four times in five, though small ones can be far off."}, "notes": ["The gradients are for atoms at rest. Vzz is the tensor's principal value of largest size. A coupling is the size of eQVzz/h, for the isotope's tabulated quadrupole moment Q (Stone, IAEA, INDC(NDS)-0833, 2021)."], "caution": "Some of these results are doubtful; see the notes after them.", "values": {"sites": {"Zr": {"Vzz_1e21_V_per_m2": 0.53, "asymmetry": 0.0, "isotope": "91Zr", "quadrupole_coupling_size_MHz": 2.24, "highest_NQR_line_MHz": 0.671}, "Zn": {"Vzz_1e21_V_per_m2": 4.87, "asymmetry": 0.19, "isotope": "67Zn", "quadrupole_coupling_size_MHz": 14.4, "highest_NQR_line_MHz": 4.28}, "Ga": {"Vzz_1e21_V_per_m2": 9.91, "asymmetry": 0.0, "Vzz_axis": "along c", "isotope": "69Ga", "quadrupole_coupling_size_MHz": 41.0, "highest_NQR_line_MHz": 20.5}}}, "structure": {"cell": {"a": 3.99, "c": 4.119}, "sites": [["Zr", "1a", 0, 0, 0], ["Zn", "2e", 0, 0.5, 0.5], ["Ga", "1c", 0.5, 0.5, 0]], "relaxed_in": "r²SCAN", "starting_structure": "a calculated one, made by putting other elements into a structure from the Materials Project or the Crystallography Open Database and relaxing it with the learned potential PET-OMat"}, "ground_state": {"method": "r²SCAN", "program": "dft", "energy_above_hull_meV_per_atom": 0, "magnetic_order": "none"}, "notes_on_the_results": {"notes": ["By Löwdin's projections, Ga's p orbital along the axis of Vzz holds 0.89 electrons, and the two across it 1.00 each on average. These counts move charge from anions to cations, so they compare only between sites with like neighbours, and to about 0.03 electron. In our tests an imbalance of under 0.2 electron followed the gradient poorly.", "At Zr and Zn, a coarser mesh of k-points may change the gradient by up to a quarter, or by 0.04 × 10²¹ V/m² where it is small."]}, "run_times": {"this_property": ["r²SCAN single point with electric field gradients (4 atoms, 14,896 k-points): 15 s on 16 vCPUs (AMD EPYC).", "r²SCAN single point with electric field gradients (4 atoms, 5,850 k-points): 20 s on 4 vCPUs (AMD EPYC).", "r²SCAN single point (4 atoms, 3,136 k-points): 14 s on 4 vCPUs (AMD EPYC).", "Together these used 6.3 vCPU-minutes."]}}